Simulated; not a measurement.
{"formula": "TiVSi2As2", "space_group": "P4mm", "property": "electric field gradients and quadrupole couplings", "method": {"name": "r²SCAN", "program": "dft", "known_error": "In our tests on 74 crystals, 83 quadrupole couplings of various elements lay typically 10% from the measured ones, and within 25% four times in five, though small ones can be far off."}, "notes": ["The gradients are for atoms at rest. Vzz is the tensor's principal value of largest size. A coupling is the size of eQVzz/h, for the isotope's tabulated quadrupole moment Q (Stone, IAEA, INDC(NDS)-0833, 2021). A site's number counts its element's sites in the structure's order."], "caution": "Some of these results are doubtful; see the notes after them.", "structure": {"cell": {"a": 3.424, "c": 7.658}, "sites": [["Ti", "1a", 0, 0, 0], ["V", "1b", 0.5, 0.5, 0.487], ["Si", "2c", 0.5, 0, 0.735], ["As", "1a", 0, 0, 0.3594], ["As", "1b", 0.5, 0.5, 0.1326]], "relaxed_in": "r²SCAN", "starting_structure": "a calculated one from the Open Quantum Materials Database"}, "values": {"sites": {"Ti": {"Vzz_1e21_V_per_m2": -1.01, "asymmetry": 0.0, "isotope": "49Ti", "quadrupole_coupling_size_MHz": 6.01, "highest_NQR_line_MHz": 1.29}, "V": {"Vzz_1e21_V_per_m2": -3.62, "asymmetry": 0.0, "isotope": "51V", "quadrupole_coupling_size_MHz": 4.55, "highest_NQR_line_MHz": 0.974}, "Si": {"Vzz_1e21_V_per_m2": -3.38, "asymmetry": 0.02}, "As1": {"Vzz_1e21_V_per_m2": -0.79, "asymmetry": 0.0, "Vzz_axis": "along c (towards a neighbouring Ti)", "isotope": "75As", "quadrupole_coupling_size_MHz": 5.91, "highest_NQR_line_MHz": 2.95}, "As2": {"Vzz_1e21_V_per_m2": 7.65, "asymmetry": 0.0, "Vzz_axis": "along c (towards a neighbouring V)", "isotope": "75As", "quadrupole_coupling_size_MHz": 57.5, "highest_NQR_line_MHz": 28.7}}}, "ground_state": {"method": "r²SCAN", "program": "dft", "energy_above_hull_meV_per_atom": 59, "magnetic_order": "none"}, "notes_on_the_results": {"notes": ["By Löwdin's projections, As1's p orbital along the axis of Vzz holds 1.18 electrons, and the two across it 1.17 each on average; As2's p orbital along the axis of Vzz holds 1.16 electrons, and the two across it 1.22 each on average. These counts move charge from anions to cations, so they compare only between sites with like neighbours, and to about 0.03 electron. In our tests an imbalance of under 0.2 electron followed the gradient poorly.", "At Ti, V and Si, a coarser mesh of k-points may change the gradient by up to a quarter, or by 0.04 × 10²¹ V/m² where it is small."]}, "run_times": {"this_property": ["r²SCAN single point with electric field gradients (6 atoms, 4,536 k-points): 15 s on 16 vCPUs (AMD EPYC).", "r²SCAN single point with electric field gradients (6 atoms, 2,028 k-points): 24 s on 4 vCPUs (AMD EPYC).", "r²SCAN single point (6 atoms, 968 k-points): 18 s on 4 vCPUs (AMD EPYC).", "Together these used 6.8 vCPU-minutes."]}}